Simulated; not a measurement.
{"step": "TaH2(NH3)Cp2* → TaH(NH3)Cp2* + H*", "abbreviations": {"Cp": "cyclopentadienyl, C5H5"}, "face": "ε-TaN(10-11)", "about": "Part of a network of reactions for the thermal atomic layer deposition of TaN on itself. The slab was cut from the crystal at rev-vdW-DF2's lattice (a = 5.210, c = 2.913 Å), and is 9.2 Å thick, with its lowest 58% of atoms held and N outermost. In rev-vdW-DF2 it had the lowest surface energy of 12 endings with the film's own formula, of 4 low-index faces that aren't polar, each in its smallest cell. In rev-vdW-DF2's tests of this slab with Cl, CO and an adatom, a finer k-mesh than the energies' moved an energy of adsorption by up to 0.02 eV (0.7%), a wider cell (where the site was the same) by 0.006 eV (0.3%), and more held layers by 0.03 eV (1.1%), where the percentages are of those energies' mean size. Vibrations are taken on a rigid slab, so by the reduced mass the stretch of a bond to one of its N, other than H's, can be a quarter or more too low. The film is taken to be this form of the crystal, though it may grow in another, or be amorphous.", "method": "Plane-wave PAW DFT in our DFT code. rev-vdW-DF2 made the structures and vibrations, from starts that learned potentials proposed, and r²SCAN+rVV10, optB88-vdW and RPBE are single points on those structures. optB88-vdW is close kin to rev-vdW-DF2, so their agreement shows little, and RPBE has no dispersion, so it binds large fragments too weakly. A star marks what is adsorbed. Each fragment is alone in its cell on a clean face, where a film that grows is crowded and rough. Energies are electronic, with no zero-point energy unless they say so. The slab is Ta84N84, with its lowest 98 atoms held, in a cell of 1.96 nm² by 27.5 Å, with a dipole correction. Its k-mesh is 2×2 shifted for structures and 2×2 shifted for energies, which are extrapolated from a Gaussian smearing of 0.2 eV. Each energy had a search for lower electronic states. rev-vdW-DF2's also tested for a magnet, and the other methods have spin only where it found one. Wavenumbers are with the slab held still, so by the reduced mass the stretch of a bond to one of its atoms is too low, by up to about half where that atom is much the lighter. Reactants and products are each at their lowest found, and apart, from runs that aren't among those timed here. Atoms count as bonded within 1.22 times the sum of their covalent radii plus 0.1 Å, and hollows of different stacking aren't told apart.", "search": "The learned potential PET-MAD began 18 scans and 40 guesses with the bonds half made, and refined the lowest, which it also tried at 24 other places. Another learned potential climbed from 32 copies of the lowest tops. DFT tried 3 of the lowest paths, and a lower one may exist. Moves between sites and conformers are taken to be faster than the step. One calculator jumped between all these structures, which is the likely cause of any warning on its trajectory's energy.", "known_errors": ["Against 15 barriers of small molecules on Ru, Rh, Ir and NiAl, derived from measurements (three are those of functionals that match molecular beams, one of them RPBE), the mean absolute error was 0.41 eV (46% of the mean size) in rev-vdW-DF2, 0.50 (55%) in r²SCAN+rVV10, 0.35 (39%) in optB88-vdW and 0.16 (18%) in RPBE. On average rev-vdW-DF2 put the 7 from the gas 0.56 eV (77%) too low, the 5 splittings on the surface 0.29 eV (31%) too low and the 3 recombinations 0.28 eV (22%) too high. In rev-vdW-DF2, 29 differences between them of over 0.2 eV (0.87 on average) were 58% off, and 86% had the right sign. So rev-vdW-DF2 missed our pass mark (0.2 eV and 25%, with differences under 50% off and 85% right in sign). RPBE met it. Trends between faces are barely tested. No measured case had a halogen, a precursor or a large ligand, or was on Mo or a silicide.", "In all 26 whole reactions that were checked against tabulated enthalpies (of metal halides, carbonyls and RuO₄), all four methods put the way from the gaseous precursor to the film too far uphill, by a mean 1.6 to 1.9 eV a molecule (47% to 57% of the mean size). Their spread doesn't show this error, and how it's shared among the steps is unknown.", "A random 162 steps were searched again on PET-MAD alone, about three times as hard and from another seed. In rev-vdW-DF2 its top was over 0.1 eV lower (about 14% of a typical barrier) in 24, and that much higher in 11. Only 10 of the lower ones were converged saddles that lead to the products, and those were at most 0.5 eV lower.", "As a test of the program alone, VASP made r²SCAN+rVV10 single points on the same structures for 1099 steps of smaller fragments without spin. Its barriers differed from our DFT code's by a mean 0.004 eV (0.6% of their mean size), and by at most 0.03."], "outcome": "The top is a saddle that was converged on DFT's forces, with a negative curvature along its mode. DFT relaxations from its two sides gave the structures before and after it. Those could stop at 0.05 eV/Å, so either may be a shelf and no true minimum.", "top_above_the_reactants_eV": {"rev-vdW-DF2": 0.56, "r²SCAN+rVV10": 0.59, "optB88-vdW": 0.51, "RPBE": 0.36, "range": "0.23 eV, 46% of their mean size (0.08 eV without RPBE)"}, "reaction_energy_eV": {"rev-vdW-DF2": -0.72, "r²SCAN+rVV10": -0.81, "optB88-vdW": -0.49, "RPBE": 0.23, "range": "1.04 eV, 185% of their mean size (0.32 eV without RPBE)", "signs": "differ, but only by RPBE's"}, "rates": {"about": "By transition-state theory, at kT/h over the highest in free energy of the top and the two sides, with no tunnelling, diffusion or count of equivalent paths. Where two fragments meet, a constant is per site, and is to be multiplied by both coverages. The adsorbate's atoms vibrate harmonically on a rigid slab, with imaginary modes and those under 50 cm⁻¹ raised to that, which understates the entropy of what is loosely bound.", "°C": [200, 300, 400], "forward": {"rev-vdW-DF2_zero_point_change_to_the_top_eV": -0.05, "rev-vdW-DF2_prefactor_over_the_top_at_300_°C_per_s": "1.1e+13", "log10_rate_constant_per_s": {"rev-vdW-DF2": [7.6, 8.6, 9.3], "r²SCAN+rVV10": [7.2, 8.2, 9.0], "optB88-vdW": [8.1, 9.0, 9.6], "RPBE": [9.6, 10.3, 10.7], "range": [2.4, 2.1, 1.7], "range_without_RPBE": [0.9, 0.8, 0.6]}}, "backward": {"rev-vdW-DF2_zero_point_change_to_the_top_eV": 0.09, "rev-vdW-DF2_prefactor_over_the_top_at_300_°C_per_s": "6.6e+13", "log10_rate_constant_per_s": {"rev-vdW-DF2": [-0.8, 1.8, 3.6], "r²SCAN+rVV10": [-2.2, 0.6, 2.6], "optB88-vdW": [2.1, 4.2, 5.6], "RPBE": [11.4, 11.8, 12.1], "range": [13.6, 11.2, 9.5], "range_without_RPBE": [4.3, 3.6, 3.0]}}}, "in_rev-vdW-DF2": {"apart": {"TaH2(NH3)Cp2*": "Ta to 1 N and 2 Ta; C to 1 Ta (×3); C to 2 Ta; H to 1 Ta (×2)", "TaH(NH3)Cp2*": "Ta to 2 N and 4 Ta; C to 3 Ta; H to 1 Ta (×3); C to 1 Ta (×4); C to 2 Ta (×3)", "H*": "H to 2 Ta"}, "along_the_path": {"before": {"eV_against_the_top_on_the_structures_mesh": -0.54, "parting_Ta1–H22_Å": 2.01, "bonded": "Ta to 1 N and 2 Ta; C to 1 Ta (×3); C to 2 Ta; H to 1 Ta (×2)"}, "top": {"eV_against_the_top_on_the_structures_mesh": 0.0, "parting_Ta1–H22_Å": 3.26, "bonded": "Ta to 1 N and 2 Ta; C to 2 Ta; C to 1 Ta (×2); H to 2 Ta; H to 1 Ta"}, "after": {"eV_against_the_top_on_the_structures_mesh": -1.07, "parting_Ta1–H22_Å": 4.21, "bonded": "Ta to 1 N and 2 Ta; C to 2 Ta (×2); C to 3 Ta; H to 1 Ta (×2); C to 1 Ta (×2); H to 2 Ta"}}, "at_the_top": {"bonds_to_the_slab_Å": {"Ta1–N(s)": [2.0], "Ta1–Ta(s)": [2.98, 3.64], "C12–Ta(s)": [2.33, 2.66], "C14–Ta(s)": [2.33], "C20–Ta(s)": [2.39], "H22–Ta(s)": [1.94, 1.96], "H23–Ta(s)": [1.91]}, "own_bonds_Å": {"Ta1–C2": 2.52, "Ta1–C4": 2.43, "C2–C4": 1.42, "Ta1–C6": 2.33, "C4–C6": 1.43, "Ta1–C8": 2.32, "C6–C8": 1.44, "Ta1–C10": 2.45, "C2–C10": 1.41, "C8–C10": 1.43, "C12–C14": 1.54, "Ta1–C16": 2.31, "C14–C16": 1.55, "C16–C18": 1.48, "C12–C20": 1.49, "C18–C20": 1.38, "Ta1–H23": 1.88, "Ta1–N24": 2.26}, "bader_charge_e": -0.77, "bader_charges_e": {"Ta1": 1.96, "C2": -0.12, "C4": -0.15, "C6": -0.19, "C8": -0.21, "C10": -0.13, "C12": -0.41, "C14": -0.36, "C16": -0.29, "C18": -0.05, "C20": -0.2, "N24": -1.08}, "work_function_eV": {"clean": 4.27, "with_it": 3.33}, "d_band_centre_of_the_bonded_atoms_when_clean_eV": 0.91, "largest_move_of_a_slab_atom_Å": 0.12, "wavenumbers_cm-1": "35i 50 61 68 96 124 138 161 173 177 202 212 240 274 310 313 327 352 380 484 527 532 570 594 615 636 680 708 745 748 769 771 799 802 810 831 842 870 884 895 906 943 955 982 987 993 1033 1046 1050 1092 1101 1110 1176 1184 1223 1232 1243 1277 1318 1322 1329 1356 1407 1420 1464 1545 1556 1589 2701 2765 2953 3064 3120 3124 3131 3140 3148 3153 3165 3318 3435", "structure_Å": "Ta1 0.00 0.00 2.01; C2 -0.52 -0.40 4.45; H3 0.18 -0.89 5.12; C4 -1.48 -1.05 3.62; H5 -1.68 -2.12 3.59; C6 -2.17 -0.05 2.87; H7 -3.02 -0.22 2.21; C8 -1.58 1.22 3.20; H9 -1.89 2.19 2.82; C10 -0.56 0.98 4.18; H11 0.07 1.74 4.64; C12 3.26 3.15 1.09; H13 4.31 3.35 1.37; C14 2.73 1.70 1.16; H15 3.56 1.00 1.41; C16 1.60 1.66 2.22; H17 2.05 1.38 3.22; C18 1.28 3.09 2.38; H19 0.45 3.47 2.98; C20 2.26 3.91 1.87; H21 2.33 4.97 2.10; H22 -2.20 1.70 0.31; H23 -0.37 -1.73 1.37; N24 1.81 -1.21 2.64; H25 1.57 -2.08 3.11; H26 2.51 -0.71 3.21; H27 2.25 -1.49 1.75; Ta(s) 2.13 0.68 -0.85; Ta(s) -0.23 -1.53 -0.53; N(s) 0.32 0.39 0.07; Ta(s) 4.57 3.10 -1.23; Ta(s) 1.79 4.07 -0.47; Ta(s) -1.13 1.24 -1.25; Ta(s) -3.86 2.25 -0.56"}}, "notes": ["Whatever has over nine atoms other than H is in a wider cell than the rest. Each energy is taken against its own cell's clean slab."], "doubts": ["Some of these results are doubtful; see the notes after them."], "notes_on_the_results": {"doubts": ["TaH2(NH3)Cp2* has a ring that lies on the slab, and holds its Ta by only one carbon, so it's well on the way to splitting.", "TaH(NH3)Cp2* has a ring that lies on the slab, and holds its Ta by only one carbon, so it's well on the way to splitting."]}, "run_times": ["a search for a fragment's poses with the learned potential PET-MAD (195 atoms): 3,911 s on 16 vCPUs (Intel Xeon).", "a search for a step's saddles with the learned potential PET-MAD (195 atoms): 2,228 s on 16 vCPUs (Intel Xeon).", "rev-vdW-DF2 search for a saddle and its ends in our DFT code, with the learned potential PET-MAD choosing the steps, 2 runs (195 atoms): 4,309 to 38,107 s each on 16 vCPUs (AMD EPYC, Intel Xeon).", "rev-vdW-DF2 relaxation of a slab in our DFT code (168 atoms): 202 s on 16 vCPUs (Intel Xeon).", "a run of our DFT code that needed more memory, 2 runs (168 to 195 atoms): 312 to 387 s each on 16 vCPUs (AMD EPYC).", "rev-vdW-DF2 single point on a slab in our DFT code, with a search for lower electronic states, 2 runs (168 to 195 atoms): 529 to 890 s each on 32 vCPUs (AMD EPYC).", "r²SCAN+rVV10 single point on a slab in our DFT code, with a search for lower electronic states, 2 runs (168 to 195 atoms): 538 to 1,000 s each on 16 vCPUs (AMD EPYC, Intel Xeon).", "optB88-vdW single point on a slab in our DFT code, with a search for lower electronic states, 2 runs (168 to 195 atoms): 496 to 796 s each on 16 vCPUs (Intel Xeon).", "RPBE single point on a slab in our DFT code, with a search for lower electronic states, 2 runs (168 to 195 atoms): 260 to 431 s each on 16 vCPUs (Intel Xeon).", "rev-vdW-DF2 single point on a slab in our DFT code, with a search for lower electronic states (168 atoms): 192 s on 16 vCPUs (AMD EPYC).", "searches for saddles and their ends with a learned potential, and not DFT (195 atoms): 32 s on one shared H100.", "rev-vdW-DF2 force constants of an adsorbate by finite differences in our DFT code, 5 runs (195 atoms): 2,313 to 4,985 s each on 16 vCPUs (AMD EPYC, Intel Xeon)."]}